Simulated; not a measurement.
{"series": "CH3C(CH)C(CH2)CH2*, on the clean faces of conductors", "what_changes": "the face", "about": "These values are gathered from the members' own records, and the series may have further members that aren't given here. A pair of members is compared in the methods that have both. The methods disagree on it if two put it in opposite orders, each by more than any stated margin, and it's otherwise too close to tell if one is within that margin. Signs are counted likewise. A percentage is null where the mean size is within the margin. Agreement between methods doesn't show that they're right.", "quantities": [{"quantity": "the energy of 6 CH4(g) → CH3C(CH)C(CH2)CH2* + 8 H2(g), in eV", "methods_and_checks": ["Plane-wave PAW DFT. rev-vdW-DF2 made the structures and vibrations, from starts that learned potentials proposed, and r²SCAN+rVV10, optB88-vdW and RPBE are single points on those structures. optB88-vdW is close kin to rev-vdW-DF2, so their agreement shows little, and RPBE has no dispersion, so it binds large fragments too weakly. A star marks what is adsorbed. Each fragment is alone in its cell on a clean face, where a film that grows is crowded and rough. Energies are electronic, with no zero-point energy unless they say so. Against 9 binding energies of H, O and small molecules on Ru, Rh and Ir, derived from measurements, the mean absolute error was 0.33 eV (29% of the mean size) in rev-vdW-DF2, 0.49 (43%) in r²SCAN+rVV10, 0.33 (29%) in optB88-vdW and 0.29 (25%) in RPBE. In rev-vdW-DF2, all of them were too strong. RPBE's error is mostly that of NH₃ and two alkanes, which it binds too weakly or not at all. In rev-vdW-DF2, 7 differences between them of over 0.2 eV (0.61 on average) were 25% off, and 100% had the right sign. So rev-vdW-DF2 missed our pass mark (0.2 eV and 25%, with differences under 50% off and 85% right in sign). Trends between faces are barely tested. No measured case had a halogen, a precursor or a large ligand, or was on Mo or a compound."], "members": [{"member": "Ru(10-15)", "rev-vdW-DF2": 3.56, "r²SCAN+rVV10": 3.97, "optB88-vdW": 3.69, "RPBE": 5.86}, {"member": "RuAl(100)", "rev-vdW-DF2": 5.07, "r²SCAN+rVV10": 5.95, "optB88-vdW": 4.87, "RPBE": 6.66}], "agreement": {"margin": 0.05, "all methods but RPBE": {"on_each_member's_sign": {"agree": 2, "disagree": 0}, "on_each_pair's_order": {"agree": 1, "disagree": 0}}, "all methods": {"on_each_member's_sign": {"agree": 2, "disagree": 0}, "on_each_pair's_order": {"agree": 1, "disagree": 0}}, "r²SCAN+rVV10 against rev-vdW-DF2": {"on_each_member's_sign": {"agree": 2, "disagree": 0}, "on_each_pair's_order": {"agree": 1, "disagree": 0}, "mean_difference": 0.645, "mean_absolute_difference_as_percent_of_the_mean_size": 14.9, "mean_absolute_difference_in_changes_between_members_as_percent_of_their_mean_size": 31.1}, "optB88-vdW against rev-vdW-DF2": {"on_each_member's_sign": {"agree": 2, "disagree": 0}, "on_each_pair's_order": {"agree": 1, "disagree": 0}, "mean_difference": -0.035, "mean_absolute_difference_as_percent_of_the_mean_size": 3.8, "mean_absolute_difference_in_changes_between_members_as_percent_of_their_mean_size": 21.9}, "RPBE against rev-vdW-DF2": {"on_each_member's_sign": {"agree": 2, "disagree": 0}, "on_each_pair's_order": {"agree": 1, "disagree": 0}, "mean_difference": 1.95, "mean_absolute_difference_as_percent_of_the_mean_size": 45.1, "mean_absolute_difference_in_changes_between_members_as_percent_of_their_mean_size": 47.0}}}]}